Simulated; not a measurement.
{"formula": "ZnScGaO4", "space_group": "R3m", "property": "a calculation that gave no result", "of": {"calculation": "a switching path"}, "method": {"name": "a switching path, for the crystal as relaxed in r²SCAN", "program": "The DFT code for the ground state"}, "notes": ["The remaining notes are on the crystal's structure and ground state.", "The gap in r²SCAN is typically 20 to 30% too narrow, by our tests."], "structure": {"cell": {"a": 3.271, "c": 25.517}, "sites": [["Zn", "3a", 0, 0, 0], ["Sc", "3a", 0, 0, 0.2169], ["Ga", "3a", 0, 0, 0.4347], ["O", "3a", 0, 0, 0.102], ["O", "3a", 0, 0, 0.3575], ["O", "3a", 0, 0, 0.5113], ["O", "3a", 0, 0, 0.9234]], "relaxed_in": "r²SCAN", "starting_structure": "a calculated one, made by putting other elements into a structure from the Materials Project or the Crystallography Open Database and relaxing it with the learned potential PET-OMat"}, "ground_state": {"method": "r²SCAN", "program": "dft", "energy_above_hull_meV_per_atom": 36, "magnetic_order": "none"}, "notes_on_the_results": {"notes": ["The polarisation would be the change from a reference, a non-polar structure halfway to the reversed crystal, and each one that DFT was given couldn't be relaxed, or changed too far as it relaxed. The search found only far references, which take a large shear, or a shift of over 1.2 Å for some atom or 0.56 Å as a root mean square. A real crystal may well not switch by so long a route."]}, "run_times": {"this_calculation": ["r²SCAN relaxation (7 atoms, 140 k-points, 20 steps): 59 s on 4 vCPUs (Intel Xeon).", "r²SCAN relaxation, 2 runs (7 atoms): 8 s (210 k-points, 5 steps) and 14 s (432 k-points, 4 steps) on 16 vCPUs (Intel Xeon).", "Together these used 9.8 vCPU-minutes."]}}